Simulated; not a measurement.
{"material": "amorphous SiO₂/largely crystalline HfO₂ with an oxide layer of 50% Nb and 50% Zr", "family": "dipole layers between amorphous silica and largely crystalline hafnia", "design": {"dopant": "Nb", "codopant": "Zr", "share": 50}, "added_cations_1e14_per_cm2": {"Nb": 3.63, "Zr": 3.63}, "method": "Learned potentials made this structure. NEP89 quenched the two films, and PET-MAD relaxed them, and then, with every mass set to 25 u, melted the middle of the stack at 5000 K, held it at 3200 K for 4.5 ps, cooled it to 1400 K in 9 ps and then to 100 K, and relaxed it. r²SCAN at 500 eV (PAW, Γ point, dipole correction) then relaxed it for up to 12 steps, towards 0.12 eV/Å. Atoms tagged 0 stayed where the potentials put them, and those tagged 2 moved as one body. The undoped stacks' and crystalline oxides' values were calculated beforehand in the DFT code, with the same PAW files. A threshold shift is the vacuum step of a blank, which is the same stack with a layer of HfO₂, less this stack's.", "check_against_measurements": "This method missed its check: for six elements, differences between mean shifts were 0.32 V off, where 0.25 was allowed and predicting no change gives 0.44. That supports a large change's direction, and not its size. The other quantities are unchecked. No measured shift was compared for Nb. No measured shift was compared for Zr.", "limits": "There is no silicon channel, gate metal or fixed charge, and the layer was put at the interface by hand. The potentials have no explicit long-range electrostatics. PET-MAD's energies favour large dipoles more than r²SCAN's do, so it probably exaggerates differences between layers. The slab's free faces can set its gap. The melt's height is fixed by an assumed volume for each oxide, which the added thickness mostly repeats.", "note": "This is one small glass. Its step scatters from glass to glass by 0.6 to 1.2 V, depending on the layer, so only the mean of many is a prediction. A state's shares are as the DFT code divides it among the atoms, and another division would give other shares.", "zero_of_the_shifts": "The blank only adds HfO₂ to HfO₂, which should shift nothing, yet its vacuum step lies 0.26 ± 0.05 V from that of the stack with no layer, for an unknown cause. So the zero of these shifts is unsure by about that much, and those from the blank were mostly more negative than the measured ones. This layer's mean shift is negative from the blank and positive from the stack with no layer, so the calculation doesn't show which way it moves a threshold.", "threshold_shift_of_all_cells_V": {"mean": -0.132, "standard_error": 0.067, "cells": 126, "mean_from_the_stack_with_no_layer": 0.133}, "r2SCAN": {"vacuum_step_hafnia_less_silica_eV": -1.649, "slab_gap_eV": 3.232, "highest_filled_state_shares": {"Si": 0.0, "O": 0.95, "Hf": 0.05, "Zr": 0.0, "Nb": 0.0}, "lowest_empty_state_shares": {"Si": 0.01, "O": 0.37, "Hf": 0.04, "Zr": 0.02, "Nb": 0.57}, "threshold_shift_V": 0.044, "largest_force_left_eV_per_angstrom": 0.117, "dopants": {"Nb": {"effective_coordination_number": 4.35, "oxygen_bond_angstrom": 1.895, "share_of_its_oxygens_on_Si": 0.28, "share_of_its_oxygens_on_Hf": 0.56}, "Zr": {"effective_coordination_number": 5.15, "oxygen_bond_angstrom": 2.074, "share_of_its_oxygens_on_Si": 0.42, "share_of_its_oxygens_on_Hf": 0.42}}, "Si_O_Si_bridges": 41, "oxygens_on_one_Si": 14, "O_O_bonds": 0}, "structure_from_the_learned_potentials": {"cell_angstrom": [10.5, 10.5, 29.0], "elements": "Si Si O O Si O O Si O Si Si Si O O O O Si Si O O O O Si O O O O O Si O Si O O O O O Si O Si O Si O O O O O O O O O Si O Si Si Si Si O Si O O O O O Si Si O O O O O O Si O Hf O Hf O O O O O O O O O Hf O Hf Hf O O O O O O Hf Hf O Hf Hf O O O O O O Hf Hf O Hf Hf Hf O O Hf O Hf O O Hf O Hf O O Hf Hf O Hf O O O O O O Hf O O O O Hf O Hf O O O O Zr O O O Nb O Nb O O Zr O O O O O O Nb Zr O O Zr O O Nb", "tags": "01100001000110100010110101011010010101101011100000010111000111101101010122212111112121121221121211112112222111212221222222221211222111221122111111111111111111111111111111", "positions_angstrom": [[4.136, 7.156, 6.216], [7.882, 0.431, 11.257], [5.345, 6.058, 13.123], [8.192, 3.64, 8.534], [0.783, 10.255, 5.868], [3.46, 0.611, 8.9], [5.888, 6.121, 8.435], [2.712, 6.694, 10.597], [10.328, 5.417, 7.813], [1.398, 2.364, 6.362], [1.23, 7.497, 5.787], [7.111, 10.332, 14.056], [8.094, 9.509, 10.482], [1.045, 3.868, 5.938], [3.172, 2.652, 10.31], [9.166, 0.664, 8.733], [3.33, 0.616, 7.293], [4.938, 7.411, 8.832], [6.834, 0.175, 12.482], [4.761, 0.127, 6.754], [3.255, 1.777, 14.026], [7.97, 5.452, 13.929], [5.347, 4.935, 7.413], [3.224, 0.423, 11.655], [4.253, 4.158, 8.322], [5.902, 0.491, 14.915], [7.31, 9.97, 6.969], [1.364, 6.898, 9.736], [9.177, 8.296, 10.663], [4.71, 5.647, 6.097], [8.339, 3.116, 10.092], [0.608, 2.029, 7.743], [0.932, 1.259, 5.233], [1.156, 0.861, 10.028], [3.703, 7.352, 7.775], [2.783, 5.099, 10.419], [5.804, 9.42, 7.037], [5.082, 4.308, 11.003], [7.754, 4.043, 12.968], [8.168, 1.87, 6.588], [10.483, 1.561, 9.164], [9.794, 10.191, 6.464], [7.425, 1.766, 10.399], [3.031, 9.482, 13.967], [0.462, 6.483, 13.04], [0.265, 6.257, 5.344], [1.03, 7.616, 7.417], [5.348, 8.243, 5.969], [2.071, 10.156, 6.886], [5.714, 8.797, 8.541], [7.937, 3.423, 6.961], [9.931, 2.768, 10.086], [8.584, 0.428, 7.211], [2.741, 1.113, 10.245], [3.872, 4.041, 9.929], [2.366, 3.268, 13.927], [6.418, 3.913, 6.784], [10.377, 4.962, 6.251], [2.784, 7.264, 5.359], [4.2, 7.297, 10.228], [8.592, 7.338, 11.868], [8.053, 4.151, 11.349], [8.712, 3.031, 13.704], [0.256, 6.779, 8.582], [2.743, 0.404, 13.226], [9.428, 7.478, 9.257], [2.973, 2.084, 6.663], [0.116, 8.843, 11.195], [0.846, 8.879, 5.017], [9.943, 3.677, 16.26], [8.918, 4.305, 6.006], [4.968, 4.552, 12.612], [3.451, 0.141, 23.919], [10.071, 7.138, 22.456], [5.937, 1.889, 22.155], [8.392, 4.995, 16.18], [5.934, 5.388, 22.163], [7.106, 2.421, 19.183], [7.112, 3.696, 16.744], [4.366, 5.582, 18.055], [3.375, 0.341, 16.345], [2.13, 7.391, 19.643], [0.686, 8.887, 22.163], [1.33, 5.24, 18.134], [0.683, 5.389, 22.169], [1.527, 5.594, 20.179], [8.522, 0.361, 14.579], [2.158, 1.89, 23.547], [2.925, 2.187, 19.834], [8.699, 3.638, 23.924], [8.66, 1.894, 21.96], [7.583, 7.3, 19.976], [10.056, 0.022, 20.34], [3.413, 1.896, 21.963], [6.693, 9.094, 18.506], [10.07, 3.639, 22.452], [8.878, 1.783, 19.839], [2.344, 6.568, 16.254], [0.285, 10.364, 18.136], [5.718, 3.678, 18.189], [5.936, 8.888, 22.16], [10.231, 6.59, 20.314], [9.505, 3.723, 20.317], [3.411, 8.887, 21.967], [3.449, 3.638, 23.922], [8.657, 5.388, 21.967], [2.157, 5.387, 23.552], [5.855, 7.179, 18.749], [1.136, 0.249, 13.162], [8.459, 9.118, 19.77], [2.156, 8.887, 23.551], [3.278, 8.961, 19.773], [8.699, 0.141, 23.914], [8.698, 7.138, 23.926], [7.406, 8.887, 23.548], [1.279, 8.898, 16.884], [10.074, 0.139, 22.447], [6.258, 3.637, 23.973], [3.408, 5.388, 21.966], [7.408, 1.89, 23.544], [3.448, 7.138, 23.92], [4.824, 0.139, 22.449], [6.26, 0.14, 23.973], [1.008, 3.637, 23.979], [4.636, 1.688, 15.798], [7.406, 5.387, 23.55], [0.18, 2.035, 18.646], [6.168, 0.476, 19.022], [1.011, 0.14, 23.974], [1.008, 7.141, 23.983], [6.258, 7.139, 23.976], [0.989, 2.884, 13.285], [4.589, 0.169, 20.221], [2.103, 0.106, 19.223], [4.82, 3.638, 22.448], [8.66, 8.885, 21.965], [1.832, 3.639, 20.448], [9.907, 8.494, 18.405], [0.686, 1.89, 22.16], [4.82, 7.136, 22.45], [0.594, 1.046, 16.292], [8.538, 5.469, 19.831], [4.774, 7.448, 20.314], [7.445, 0.228, 20.504], [6.808, 6.47, 16.201], [9.155, 5.743, 17.919], [1.231, 8.576, 12.774], [4.587, 7.722, 15.285], [3.5, 4.19, 13.226], [10.048, 8.689, 13.973], [6.07, 7.072, 14.591], [6.66, 5.243, 19.064], [3.019, 4.947, 16.948], [7.055, 8.636, 14.161], [9.793, 6.595, 15.622], [9.947, 1.437, 13.631], [6.18, 3.643, 13.224], [2.078, 3.747, 15.472], [2.587, 7.368, 12.031], [9.295, 0.853, 11.917], [8.757, 0.327, 18.276], [5.227, 1.653, 17.68], [0.795, 2.714, 17.004], [0.352, 7.008, 17.282], [2.585, 3.025, 17.89], [4.508, 3.761, 16.285], [3.16, 8.921, 16.179], [4.15, 8.542, 17.969], [4.578, 3.248, 19.969], [9.395, 7.024, 13.616]]}, "structure_after_r2SCAN": {"cell_angstrom": [10.5, 10.5, 29.0], "elements": "Si Si O O Si O O Si O Si Si Si O O O O Si Si O O O O Si O O O O O Si O Si O O O O O Si O Si O Si O O O O O O O O O Si O Si Si Si Si O Si O O O O O Si Si O O O O O O Si O Hf O Hf O O O O O O O O O Hf O Hf Hf O O O O O O Hf Hf O Hf Hf O O O O O O Hf Hf O Hf Hf Hf O O Hf O Hf O O Hf O Hf O O Hf Hf O Hf O O O O O O Hf O O O O Hf O Hf O O O O Zr O O O Nb O Nb O O Zr O O O O O O Nb Zr O O Zr O O Nb", "tags": "01100001000110100010110101011010010101101011100000010111000111101101010122212111112121121221121211112112222111212221222222221211222111221122111111111111111111111111111111", "positions_angstrom": [[4.136, 7.156, 6.216], [7.803, 0.383, 11.218], [5.269, 5.821, 12.964], [8.192, 3.64, 8.534], [0.783, 10.255, 5.868], [3.46, 0.611, 8.9], [5.888, 6.121, 8.435], [2.72, 6.674, 10.595], [10.328, 5.417, 7.813], [1.398, 2.364, 6.362], [1.23, 7.497, 5.787], [7.008, 10.105, 13.953], [8.047, 9.504, 10.388], [1.045, 3.868, 5.938], [2.951, 2.65, 10.228], [9.166, 0.664, 8.733], [3.33, 0.616, 7.293], [4.938, 7.411, 8.832], [6.728, 0.016, 12.393], [4.761, 0.127, 6.754], [3.118, 1.585, 13.926], [7.77, 5.382, 13.743], [5.347, 4.935, 7.413], [3.149, 0.362, 11.578], [4.253, 4.158, 8.322], [5.746, 0.156, 14.809], [7.31, 9.97, 6.969], [1.363, 6.875, 9.739], [9.086, 8.265, 10.582], [4.71, 5.647, 6.097], [8.324, 3.04, 10.055], [0.608, 2.029, 7.743], [0.932, 1.259, 5.233], [1.099, 0.752, 9.983], [3.703, 7.352, 7.775], [2.835, 5.091, 10.426], [5.804, 9.42, 7.037], [5.072, 4.038, 10.904], [7.665, 3.902, 12.902], [8.168, 1.87, 6.588], [10.477, 1.539, 9.147], [9.794, 10.191, 6.464], [7.371, 1.714, 10.34], [2.916, 9.311, 13.793], [0.317, 6.36, 12.733], [0.265, 6.257, 5.344], [1.03, 7.616, 7.417], [5.348, 8.243, 5.969], [2.071, 10.156, 6.886], [5.714, 8.797, 8.541], [7.937, 3.423, 6.961], [9.92, 2.727, 10.083], [8.584, 0.428, 7.211], [2.662, 1.078, 10.199], [3.809, 3.962, 9.88], [2.268, 3.076, 13.739], [6.418, 3.913, 6.784], [10.377, 4.962, 6.251], [2.784, 7.264, 5.359], [4.187, 7.322, 10.226], [8.459, 7.3, 11.746], [8.039, 4.044, 11.33], [8.662, 3.09, 13.851], [0.256, 6.779, 8.582], [2.605, 0.242, 13.108], [9.397, 7.46, 9.188], [2.973, 2.084, 6.663], [0.016, 8.818, 11.118], [0.846, 8.879, 5.017], [9.896, 3.275, 16.133], [8.918, 4.305, 6.006], [4.917, 4.31, 12.498], [3.432, -0.34, 23.564], [10.052, 6.658, 22.1], [5.918, 1.409, 21.8], [8.363, 4.56, 15.806], [5.916, 4.908, 21.807], [7.102, 1.952, 18.807], [7.054, 3.344, 16.456], [4.361, 5.165, 17.839], [3.197, -0.001, 16.184], [2.114, 6.884, 19.178], [0.667, 8.406, 21.808], [1.28, 4.706, 17.825], [0.664, 4.909, 21.813], [1.564, 5.091, 19.869], [8.379, 0.225, 14.496], [2.139, 1.409, 23.192], [3.004, 1.687, 19.482], [8.68, 3.157, 23.568], [8.641, 1.414, 21.604], [7.594, 6.842, 19.638], [10.016, -0.439, 19.998], [3.394, 1.416, 21.608], [6.712, 8.645, 18.156], [10.052, 3.158, 22.097], [8.861, 1.326, 19.493], [2.344, 6.219, 16.061], [0.256, 9.924, 17.778], [5.706, 3.276, 17.93], [5.917, 8.407, 21.805], [10.257, 6.104, 19.959], [9.508, 3.253, 19.956], [3.392, 8.406, 21.611], [3.43, 3.158, 23.566], [8.638, 4.907, 21.612], [2.138, 4.907, 23.197], [5.889, 6.727, 18.401], [0.997, 0.108, 13.068], [8.432, 8.662, 19.438], [2.138, 8.407, 23.195], [3.254, 8.468, 19.44], [8.681, -0.339, 23.558], [8.679, 6.658, 23.57], [7.387, 8.407, 23.193], [1.165, 8.492, 16.491], [10.055, -0.341, 22.091], [6.239, 3.157, 23.618], [3.389, 4.907, 21.61], [7.389, 1.409, 23.188], [3.429, 6.657, 23.565], [4.805, -0.341, 22.094], [6.242, -0.34, 23.618], [0.989, 3.157, 23.624], [4.459, 1.352, 15.65], [7.387, 4.907, 23.195], [0.216, 1.544, 18.376], [6.158, 0.013, 18.664], [0.992, -0.341, 23.618], [0.989, 6.66, 23.628], [6.239, 6.659, 23.62], [0.887, 2.731, 13.086], [4.57, -0.292, 19.878], [2.068, -0.414, 18.887], [4.801, 3.158, 22.093], [8.641, 8.404, 21.61], [1.876, 3.141, 20.086], [9.911, 8.06, 18.126], [0.667, 1.41, 21.805], [4.802, 6.656, 22.094], [0.514, 0.762, 15.889], [8.551, 5.01, 19.482], [4.766, 6.992, 19.961], [7.404, -0.227, 20.154], [6.697, 6.154, 16.063], [9.112, 5.334, 17.575], [1.103, 8.44, 12.673], [4.53, 7.466, 14.992], [3.435, 3.959, 13.063], [9.966, 8.504, 13.923], [6.063, 6.811, 14.418], [6.654, 4.792, 18.819], [2.998, 4.592, 16.718], [7.038, 8.415, 14.052], [9.782, 6.202, 15.342], [9.876, 1.32, 13.699], [6.126, 3.403, 13.133], [1.971, 3.528, 15.274], [2.564, 7.281, 12.05], [9.15, 0.88, 11.964], [8.748, -0.108, 17.917], [5.05, 1.279, 17.525], [0.798, 2.344, 16.792], [0.326, 6.571, 17.052], [2.637, 2.546, 17.562], [4.461, 3.418, 16.012], [3.093, 8.585, 15.929], [4.154, 8.156, 17.65], [4.599, 2.833, 19.744], [9.301, 6.868, 13.462]]}, "run_times": ["melt and quench of 2 cells with the learned potential PET-MAD, 64 runs (170 atoms): 2,002 to 7,638 s each on 4 vCPUs (AMD EPYC, Intel Xeon).", "r²SCAN relaxation, 128 runs (170 atoms): 120 to 1,322 s each on 16 vCPUs (AMD EPYC, Intel Xeon).", "HSE06 single point, 4 runs (170 atoms): 693 to 792 s each on 16 vCPUs (AMD EPYC)."]}